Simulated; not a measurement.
{"formula": "KOs2O6", "space_group": "P-1", "property": "band gap", "method": {"name": "HSE06, without phonons or spin–orbit coupling", "program": "dft", "known_error": "In our tests HSE06 left no gap in two magnets that are measured to have one of about 1 eV or more."}, "notes": ["The calculation keeps the crystal's symmetry, so it could miss a gap that needs orbitals or charges to order, or atoms to pair.", "Spin–orbit coupling, which is left out, can open a gap in a partly filled 4d or 5d shell.", "An atomic sphere holds only a third to three quarters of a 4d or 5d ion's spin.", "The remaining notes are on the crystal's structure and ground state.", "Without a U, r²SCAN can turn an insulating oxide or halide with moments into a metal.", "The magnetic orders were compared without spin–orbit coupling, which is strong on Os, and can change which is lowest.", "r²SCAN can give a metal moments that are too large, or that the real one lacks, and can choose the wrong order."], "values": {"band_gap_eV": 0.0, "sizes_of_the_largest_moments_within_atomic_spheres_μB": {"Os": 0.78}}, "measured": ["Measured on KOs2O6 (phase not stated): band gap 0 eV (a metal, no gap).", "Measured on KOs2O6 (β-pyrochlore, Fd-3m): band gap 0 eV (a metal, no gap).", "Measured on KOs2O6 (Fd-3m): band gap 0 eV (a metal, no gap)."], "structure": {"cell": {"a": 5.605, "b": 6.441, "c": 7.255, "alpha": 65.43, "beta": 70.27, "gamma": 75.56}, "sites": [["K", "2i", 0.1908, 0.2013, 0.3905], ["Os", "2i", 0.1846, 0.8586, 0.952], ["Os", "2i", 0.3669, 0.4127, 0.7368], ["O", "2i", 0.0141, 0.3898, 0.8741], ["O", "2i", 0.0996, 0.9796, 0.1749], ["O", "2i", 0.3034, 0.7181, 0.7377], ["O", "2i", 0.3006, 0.5424, 0.4629], ["O", "2i", 0.379, 0.1087, 0.7582], ["O", "2i", 0.4865, 0.6885, 0.0398]], "relaxed_in": "r²SCAN", "starting_structure": "a calculated one from the Materials Project"}, "ground_state": {"method": "r²SCAN", "program": "dft", "energy_above_hull_meV_per_atom": 0, "band_gap_eV": 0.0, "band_gap_with_spin_orbit_eV": 0.0, "magnetic_order": "antiferromagnetic"}, "notes_on_the_results": {"notes": ["The bands touch, cross or nearly do, so any gap is under 0.05 eV.", "The band edges aren't followed once the gap has closed, so how far the bands overlap or have crossed is unknown.", "The remaining notes are on the crystal's structure and ground state.", "Spin–orbit coupling takes the ground state's largest spin moment from 0.39 to 0.19 μB."]}, "run_times": {"this_property": ["HSE06 single point with band energies, 2 runs (36 atoms, 40 k-points, bands at 10 k-points, spin-polarised): 22 to 66 min each on 32 vCPUs (AMD EPYC).", "PBEsol+U single point, 6 runs (36 atoms, 6 k-points, spin-polarised): 11 to 14 s each on 4 vCPUs (AMD EPYC), summing to 77 s.", "PBEsol+U search for the lowest filling of the orbitals (36 atoms, 6 k-points, spin-polarised, light settings): 2.1 min on 4 vCPUs (AMD EPYC).", "Together these used 48 vCPU-hours."]}}